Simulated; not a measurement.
{"stack_from_the_bottom_up": "Ru(0001) | Ir2Si-terminated IrSi(101)", "subject": "The electrical resistance and the adhesion of a clean, sharp join of two conductors, as at the floor of a via in a chip's wiring.", "series": ["Sharp joins with Ru(0001) (what changes is the other conductor, and with it the match of the lattices)", "Sharp joins with Ir2Si-terminated IrSi(101) (what changes is the other conductor, and with it the match of the lattices)"], "method": {"structure": "Plane-wave PAW r²SCAN in our DFT code, at 0 K, with a smooth cutoff centred on 570 eV and no spin–orbit coupling. The slab has 132 atoms and 79 Å², with vacuum beyond it and a dipole correction. Its crystals share one plane lattice, at which each bulk was relaxed along the normal. Each lead's outer planes keep that bulk's spacing, and the upper ones move as one block. The rest was relaxed with 12 k-points in the plane and 0.2 eV of Gaussian smearing, without spin.", "search": "The learned potentials PET-MAD-XS and PET-MAD proposed forms, in 495 relaxations and short anneals. Those varied each crystal's translation and twin, and the number of each lead's atoms at its face (by whole formula units), which come from or go to its bulk. 2 of 2 independent searches ended within 0.01 J/m² of PET-MAD's lowest. r²SCAN relaxed 6 forms, and the lowest that kept both leads' crystals whole is given, whose start PET-MAD had put 0.02 J/m² over its own. The faces, their terminations and orientation, and the repeat were chosen, and not searched. The interfaces were kept sharp, so mixing and reaction weren't tried.", "resistance": "Landauer transmission at zero bias between two semi-infinite perfect crystals, from plane-wave PAW DFT in our DFT code, in r²SCAN, PBEsol, LAK (the meta-GGA of Lebeda, Aschebrock and Kümmel) and PBEsol+SOC (with spin–orbit coupling), all on one structure. The junction's potential comes from a slab of 252 atoms, with about 15 Å or more of each crystal, k-points that span 38 Å or more, a Gaussian smearing of 0.1 eV and no search for lower electronic states. Each crystal's potential comes from a bulk run of its own. The plane waves fade out smoothly around 570 eV in r²SCAN, 360 eV in PBEsol, 570 eV in LAK and 360 eV in PBEsol+SOC. The conductance per area, G, is averaged over the electrons' energies at 300 K, with the atoms at rest, and is summed over 62 inequivalent k-points in r²SCAN, on a fixed mesh of 12×10. With G₁ and G₂ the perfect crystals' ballistic conductances, the specific resistance is 1/G − (1/G₁ + 1/G₂)/2, a formula that takes the arriving electrons' directions to be randomised. 1 fΩ m² is 10⁻¹⁵ Ω m².", "adhesion": "The work of adhesion parts two materials. A bare lead is left with a perfect, pure face, for which any atoms come from or go to its bulk. Each half keeps the stack's plane lattice, and was shaken and relaxed by r²SCAN, with no search for reconstructions. The energies are single points with 24 k-points and 0.15 eV of smearing, extrapolated to none, each with a search for lower electronic states, which tries other magnetic orders in r²SCAN only. PBEsol and RPBE use r²SCAN's structures, scaled evenly to their own mean volume of the two leads."}, "checks_and_errors": {"resistance": "This method missed its lab check. On sharp joins of 27 pairs of elemental metals, the main method differed from the resistances measured in cold, mostly sputtered multilayers by a factor of 1.8 on average, with 16 too high, and several off by over threefold. A magnet counted by a quarter of the sum of its two spins' resistances. Without the 4 pairs that mix most in those samples the mean factor was 1.6. Where two pairs' measurements differ by over 75%, it ordered them rightly 83% of the time. Through a layer of h-BN it was many orders of magnitude under the one measurement, whose transferred sheet may not have been in clean contact. We found no usable measurement for a conducting liner, a residue or a compound's join. As a second code, SIESTA with TBtrans repeated 88 of our smaller junctions in PBEsol, on the same structures and by the same formula. Of those, 53 had a liner or residue, and 81 were drawn at random. It gave no result on 2 more. It hadn't finished 2 more. Our DFT code's whole resistance differed from SIESTA's by a median 1.9%, and by at most 17%.", "adhesion": "Works of adhesion missed our lab check, on 12 similar pairs, nearly all with Cu. Clean cells at 0 K differed from the measurements, most of which were made hot, by 99% of their size on average (10 too high).", "our_tests_of_these_stacks": "In 12 stacks, longer leads with refined k-points moved the resistance by under 4%, but by 9% through graphene. In eight, denser k-points moved the work by under 1%. Relaxing 4 Å more of each lead moved the work by up to 3%, and the resistance by up to 4% in six joins and by 5, 9 and 21% through three crystalline films. In 12 joins drawn at random, a search of twice the effort from another seed found a form over 0.01 J/m² lower once, by 0.02 J/m². Another orientation can change both values far more. ", "limits": "A real join is often rough, mixed or contaminated. A small repeat has no widely spaced misfit dislocations, and fixes the crystals' orientation and strain."}, "layers_in_r²SCAN": {"lower Ru": {"crystal": "hcp", "surface_cells": 12, "principal_strains_in_the_plane_percent": [2.1, 1.6], "strain_along_the_normal_percent": -1.0}, "upper IrSi": {"crystal": "MnP type", "axes_of_its_indices_A": [5.5, 3.3, 6.3], "surface_cells": 3, "principal_strains_in_the_plane_percent": [-1.5, -2.0], "strain_along_the_normal_percent": 1.7, "least_angle_between_its_closest_rows_and_those_of_the_crystal_below_deg": 0}, "atoms_added_to_the_lower_and_the_upper_lead's_perfect_face": [0, 0]}, "resistance": {"by_method": {"r²SCAN": {"specific_resistance_fOhm_m2": 5.39, "conductance_per_fOhm_m2": 0.1255, "perfect_crystal's_ballistic_conductance_per_fOhm_m2": {"lower Ru": 1.66, "upper IrSi": 0.22}, "percent_of_channels_reflected": {"lower Ru": 92.4, "upper IrSi": 42.8}, "percent_that_must_reflect_for_want_of_a_channel_at_the_same_wavevector_of_this_cell": {"lower Ru": 87.0, "upper IrSi": 0.0}, "change_in_the_resistance_on_every_other_k_point_percent": 1.1}, "PBEsol": {"specific_resistance_fOhm_m2": 5.14, "conductance_per_fOhm_m2": 0.1299, "perfect_crystal's_ballistic_conductance_per_fOhm_m2": {"lower Ru": 1.65, "upper IrSi": 0.222}, "percent_of_channels_reflected": {"lower Ru": 92.1, "upper IrSi": 41.6}, "percent_that_must_reflect_for_want_of_a_channel_at_the_same_wavevector_of_this_cell": {"lower Ru": 87.0, "upper IrSi": 0.0}, "change_in_the_resistance_on_every_other_k_point_percent": 0.5}, "LAK": {"specific_resistance_fOhm_m2": 5.61, "conductance_per_fOhm_m2": 0.1218, "perfect_crystal's_ballistic_conductance_per_fOhm_m2": {"lower Ru": 1.67, "upper IrSi": 0.217}, "percent_of_channels_reflected": {"lower Ru": 92.7, "upper IrSi": 43.9}, "percent_that_must_reflect_for_want_of_a_channel_at_the_same_wavevector_of_this_cell": {"lower Ru": 87.0, "upper IrSi": 0.0}, "change_in_the_resistance_on_every_other_k_point_percent": 1.5}, "PBEsol+SOC": {"specific_resistance_fOhm_m2": 5.19, "conductance_per_fOhm_m2": 0.1281, "perfect_crystal's_ballistic_conductance_per_fOhm_m2": {"lower Ru": 1.62, "upper IrSi": 0.217}, "percent_of_channels_reflected": {"lower Ru": 92.1, "upper IrSi": 40.9}, "percent_that_must_reflect_for_want_of_a_channel_at_the_same_wavevector_of_this_cell": {"lower Ru": 87.0, "upper IrSi": 0.0}, "change_in_the_resistance_on_every_other_k_point_percent": 0.9}}, "range_across_methods_as_percent_of_their_mean": 8.7, "what_it_adds_to_a_via_of_10_by_10_nm_in_r²SCAN_ohm": 53.9, "specific_resistance_if_the_join_scattered_every_electron_at_random_from_r²SCAN's_leads_fOhm_m2": 2.58}, "adhesion": {"lower Ru | upper IrSi": {"work_of_adhesion_J_m2": {"r²SCAN": 3.83, "PBEsol": 4.15, "RPBE": 3.13}, "work_functions_of_the_parted_faces_in_r²SCAN_eV": {"lower half": 4.88, "upper half": 4.84}}}, "other_low_forms": [{"r²SCAN_energy_over_the_given_form_J_m2": 0.03, "r²SCAN_specific_resistance_fOhm_m2": 5.09, "doubts": ["Some of these results are doubtful; see the notes after them."], "notes_on_the_results": {"doubts": ["In r²SCAN: a crystal's potential in the slab strays from its bulk's by over 0.15 eV somewhere, so the slab may be too short."]}}], "with_copper_for_comparison": {"Cu(111) | Ru(0001)": {"specific_resistance_fOhm_m2": {"r²SCAN": 1.05, "PBEsol": 1.06, "LAK": 1.04}, "work_of_adhesion_J_m2": {"r²SCAN": 3.33, "PBEsol": 3.56, "RPBE": 2.57}}, "Cu(111) | Ir2Si-terminated IrSi(101)": {"specific_resistance_fOhm_m2": {"r²SCAN": 3.62, "PBEsol": 3.4, "LAK": 3.9, "PBEsol+SOC": 3.35}, "work_of_adhesion_J_m2": {"r²SCAN": 2.92, "PBEsol": 3.12, "RPBE": 2.15}}}, "bonds_and_charges_in_r²SCAN": {"lower Ru | upper IrSi": {"spacing_of_the_two_first_layers_A": 2.22, "their_ranges_of_heights_A": [0.27, 0.42], "pairs_of_the_two_materials": {"Ru-Si": {"shortest_A": 2.45, "within_3.07_A": {"per_nm2": 11.4, "mean_A": 2.72}}, "Ru-Ir": {"shortest_A": 2.48, "within_3.43_A": {"per_nm2": 26.6, "mean_A": 2.85}}}, "atoms_at_the_interface": {"lower Ru": {"Ru": {"atoms": 12, "mean_bader_charge_e": 0.02, "mean_hirshfeld_moment_muB": 0.0}}, "upper IrSi": {"Ir": {"atoms": 6, "mean_bader_charge_e": -1.48, "mean_hirshfeld_moment_muB": 0.0}, "Si": {"atoms": 3, "mean_bader_charge_e": 1.1, "mean_hirshfeld_moment_muB": 0.0}}}}, "the leads' deeper relaxed planes": {"lower Ru": {"Ru": {"atoms": 24, "mean_bader_charge_e": 0.01, "mean_hirshfeld_moment_muB": 0.0}}, "upper IrSi": {"Si": {"atoms": 12, "mean_bader_charge_e": 1.42, "mean_hirshfeld_moment_muB": 0.0}, "Ir": {"atoms": 12, "mean_bader_charge_e": -1.33, "mean_hirshfeld_moment_muB": 0.01}}}, "net_bader_charge_e_per_nm2": {"lower Ru": 0.6, "upper IrSi": -0.6}}, "notes": ["In r²SCAN, PBEsol, LAK and PBEsol+SOC: a crystal's potential in the slab strays from its bulk's by over 0.15 eV somewhere, so the slab may be too short.", "r²SCAN found moments of up to 0.2 μB in the stack and 0.2 μB in the upper half, counting the slab's far faces. The other methods' single points lost them, so those moments may be an artefact of r²SCAN."], "structure": {"about": "The relaxed slab. Its first 24 atoms and its next 36 are perfect crystal, which the lower and the upper lead continue.", "cell_A": [[8.2404, 0.0, 0.0], [0.0, 9.5642, 0.0], [0.0, 0.0, 35.0]], "atoms_A": [["Ru", 0.0, 0.001, 8.61], ["Ru", 6.867, 2.392, 8.61], ["Ru", 5.494, 4.783, 8.61], ["Ru", 4.12, 7.174, 8.61], ["Ru", 2.747, 0.001, 8.61], ["Ru", 1.373, 2.392, 8.61], ["Ru", 0.0, 4.783, 8.61], ["Ru", 6.867, 7.174, 8.61], ["Ru", 5.494, 0.001, 8.61], ["Ru", 4.12, 2.392, 8.61], ["Ru", 2.747, 4.783, 8.61], ["Ru", 1.373, 7.174, 8.61], ["Ru", 1.373, 8.766, 6.5], ["Ru", 0.0, 1.593, 6.5], ["Ru", 6.867, 3.984, 6.5], ["Ru", 5.494, 6.375, 6.5], ["Ru", 4.12, 8.766, 6.5], ["Ru", 2.747, 1.593, 6.5], ["Ru", 1.373, 3.984, 6.5], ["Ru", 0.0, 6.375, 6.5], ["Ru", 6.867, 8.766, 6.5], ["Ru", 5.494, 1.593, 6.5], ["Ru", 4.12, 3.984, 6.5], ["Ru", 2.747, 6.375, 6.5], ["Si", 8.029, 8.314, 23.052], ["Si", 8.029, 5.126, 23.052], ["Si", 8.029, 1.938, 23.052], ["Si", 3.333, 8.314, 23.557], ["Si", 3.333, 5.126, 23.557], ["Si", 3.333, 1.938, 23.557], ["Ir", 1.578, 0.344, 23.785], ["Ir", 1.578, 6.72, 23.785], ["Ir", 1.578, 3.532, 23.785], ["Ir", 5.722, 8.314, 23.796], ["Ir", 5.722, 5.126, 23.796], ["Ir", 5.722, 1.938, 23.796], ["Ir", 3.796, 0.344, 25.514], ["Ir", 3.796, 6.72, 25.514], ["Ir", 3.796, 3.532, 25.514], ["Ir", 7.94, 8.314, 25.525], ["Ir", 7.94, 5.126, 25.525], ["Ir", 7.94, 1.938, 25.525], ["Si", 6.186, 0.344, 25.753], ["Si", 6.186, 6.72, 25.753], ["Si", 6.186, 3.532, 25.753], ["Si", 1.489, 0.344, 26.258], ["Si", 1.489, 6.72, 26.258], ["Si", 1.489, 3.532, 26.258], ["Si", 3.382, 8.314, 27.273], ["Si", 3.382, 5.126, 27.273], ["Si", 3.382, 1.938, 27.273], ["Si", 6.926, 8.314, 27.778], ["Si", 6.926, 5.126, 27.778], ["Si", 6.926, 1.938, 27.778], ["Ir", 5.172, 0.344, 28.006], ["Ir", 5.172, 6.72, 28.006], ["Ir", 5.172, 3.532, 28.006], ["Ir", 1.075, 8.314, 28.017], ["Ir", 1.075, 5.126, 28.017], ["Ir", 1.075, 1.938, 28.017], ["Ru", 1.399, 8.845, 14.845], ["Ru", 8.17, 1.57, 14.823], ["Ru", 6.817, 3.963, 14.951], ["Ru", 5.533, 6.337, 14.807], ["Ru", 4.047, 8.676, 14.93], ["Ru", 2.802, 1.523, 15.06], ["Ru", 1.415, 3.936, 14.9], ["Ru", 0.037, 6.392, 14.884], ["Ru", 6.904, 8.76, 15.051], ["Ru", 5.489, 1.7, 14.849], ["Ru", 4.088, 3.997, 14.809], ["Ru", 2.745, 6.378, 15.082], ["Ru", 8.228, 9.542, 12.826], ["Ru", 6.867, 2.41, 12.814], ["Ru", 5.494, 4.764, 12.806], ["Ru", 4.116, 7.161, 12.839], ["Ru", 2.786, 0.011, 12.862], ["Ru", 1.383, 2.376, 12.827], ["Ru", 0.019, 4.764, 12.843], ["Ru", 6.887, 7.183, 12.822], ["Ru", 5.492, 9.535, 12.883], ["Ru", 4.1, 2.391, 12.83], ["Ru", 2.704, 4.808, 12.843], ["Ru", 1.4, 7.197, 12.836], ["Ru", 1.381, 8.773, 10.711], ["Ru", 0.002, 1.589, 10.712], ["Ru", 6.873, 3.988, 10.72], ["Ru", 5.497, 6.376, 10.712], ["Ru", 4.123, 8.764, 10.723], ["Ru", 2.748, 1.584, 10.726], ["Ru", 1.374, 3.973, 10.715], ["Ru", 0.012, 6.372, 10.732], ["Ru", 6.86, 8.769, 10.731], ["Ru", 5.494, 1.582, 10.73], ["Ru", 4.109, 3.988, 10.717], ["Ru", 2.747, 6.374, 10.729], ["Ir", 4.815, 0.498, 17.026], ["Ir", 4.65, 6.606, 17.158], ["Ir", 4.873, 3.546, 17.121], ["Ir", 0.724, 7.955, 17.104], ["Ir", 0.697, 5.163, 17.16], ["Ir", 0.828, 2.177, 17.102], ["Si", 7.359, 0.364, 17.155], ["Si", 6.983, 6.675, 17.006], ["Si", 7.198, 3.566, 17.422], ["Si", 2.38, 0.337, 17.463], ["Si", 2.48, 6.655, 18.056], ["Si", 2.59, 3.589, 17.72], ["Si", 4.401, 8.379, 18.725], ["Si", 4.453, 5.074, 18.918], ["Si", 4.394, 1.935, 18.838], ["Si", 7.988, 8.304, 19.281], ["Si", 7.893, 5.154, 19.417], ["Si", 8.009, 1.915, 19.299], ["Ir", 6.249, 0.322, 19.496], ["Ir", 6.167, 6.828, 19.603], ["Ir", 6.227, 3.44, 19.633], ["Ir", 2.119, 8.535, 19.526], ["Ir", 2.074, 4.928, 19.663], ["Ir", 2.137, 1.948, 19.614], ["Ir", 0.179, 0.314, 21.284], ["Ir", 0.233, 6.815, 21.256], ["Ir", 0.182, 3.501, 21.336], ["Ir", 4.323, 8.421, 21.28], ["Ir", 4.349, 5.035, 21.324], ["Ir", 4.36, 1.91, 21.323], ["Si", 2.551, 0.373, 21.532], ["Si", 2.636, 6.731, 21.457], ["Si", 2.571, 3.478, 21.562], ["Si", 6.143, 0.346, 22.02], ["Si", 6.091, 6.736, 22.011], ["Si", 6.15, 3.517, 22.072]]}, "run_times": ["r²SCAN relaxation of a bulk crystal, in our DFT code, 2 runs (2 to 8 atoms): 9 to 45 s each on 8 vCPUs (AMD EPYC).", "r²SCAN relaxation of the bulk crystals on their common plane lattice, in our DFT code (8 atoms): 81 s on 8 vCPUs (AMD EPYC).", "search for the stack's forms with the learned potentials PET-MAD-XS and PET-MAD, 2 runs (132 atoms): 914 to 1,085 s each on 16 vCPUs (Intel Xeon).", "r²SCAN relaxation of the stack, in our DFT code, 6 runs (130 to 134 atoms): 33 to 82 s each on one H200.", "r²SCAN single point of a strained bulk crystal, in our DFT code, in which at least one calculation stopped for want of memory: 205 s on 8 vCPUs (AMD EPYC).", "r²SCAN single point of a strained bulk crystal, in our DFT code (8 atoms): 40 s on one H200.", "r²SCAN single point of a strained bulk crystal, in our DFT code (2 atoms): 40 s on 8 vCPUs (AMD EPYC).", "r²SCAN single point, in our DFT code, 2 runs (132 atoms): 4,478 to 10,718 s each on 32 vCPUs (AMD EPYC, AMD EPYC 9755).", "r²SCAN relaxation of one of the parted halves, in our DFT code, 2 runs (60 to 72 atoms): 259 to 675 s each on 16 vCPUs (AMD EPYC 9755).", "r²SCAN single point, in our DFT code, in which at least one calculation stopped for want of memory: 1,585 s on 16 vCPUs (AMD EPYC 9755).", "r²SCAN single point, in our DFT code (60 atoms): 45 s on one H100.", "PBEsol relaxation of a bulk crystal, in our DFT code (2 atoms): 10 s on 8 vCPUs (AMD EPYC).", "PBEsol relaxation of a bulk crystal, in our DFT code (8 atoms): 86 s on 16 vCPUs (Intel Xeon).", "PBEsol single point, in our DFT code, 2 runs (60 to 72 atoms): 245 to 566 s each on 16 vCPUs (AMD EPYC).", "RPBE relaxation of a bulk crystal, in our DFT code (2 atoms): 11 s on 8 vCPUs (AMD EPYC).", "RPBE relaxation of a bulk crystal, in our DFT code (8 atoms): 26 s on 16 vCPUs (AMD EPYC).", "RPBE single point, in our DFT code, 2 runs (60 to 72 atoms): 699 to 997 s each on 16 vCPUs (Intel Xeon, Intel Xeon 6975P-C).", "r²SCAN single point, in our DFT code (72 atoms): 6,270 s on 16 vCPUs (Intel Xeon 6975P-C).", "PBEsol single point, in our DFT code (132 atoms): 42 s on one H100.", "RPBE single point, in our DFT code (132 atoms): 50 s on one H100.", "r²SCAN transmission in our DFT code, 2 runs (252 atoms): 162 to 165 s each on one H100.", "PBEsol transmission in our DFT code (252 atoms): 116 s on one H100.", "LAK transmission in our DFT code (252 atoms): 173 s on one H100.", "PBEsol+SOC transmission in our DFT code (252 atoms): 660 s on one H100."]}